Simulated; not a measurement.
{"subject": "Segregation of B in place of Si to the (113) twin boundary of TiSi2 (C54)", "series": ["Guests in place of Si at the (113) twin boundary of TiSi2 (C54), in which the guest changes", "B in place of Si at the grain boundaries of TiSi2 (C54), in which the boundary changes"], "method": "Plane-wave PAW r²SCAN, at a cutoff of 360 eV, with no spin–orbit coupling, zero-point energy or entropy. The periodic cell has 144 sites and one guest for every 0.72 nm² of the boundary, 8.3 Å from its images. Its size is fixed, and its second boundary, whose atoms are held, is 14.3 Å away. The learned potential PET-MAD proposed forms at the boundary from 69 starts. r²SCAN relaxed 7 of those forms, mostly the likeliest to be lowest. The perfect crystal, in a cell of 96 sites, was searched likewise. Throughout, the perfect crystal included, the guest replaces one Si atom. It may prefer another sort of site, which isn't compared here. A guest beside a vacancy wasn't tried, and a large one may lie lower there. Relaxations ran to 0.015 eV/Å, looser than the program's default, on 5 k-points with a Gaussian smearing of 0.25 eV. Each energy is a single point on 28 k-points, at a smearing of 0.15 eV, with a search for lower electronic states, extrapolated to no smearing. In those the program solves a few k-points and interpolates to the rest, which isn't its default, and the search's trials take a coarser mesh. The other cells' meshes are about as dense. The other methods are such single points on r²SCAN's lowest structures, scaled to their own volume of TiSi2: PBEsol (330 eV, lengths × 0.996) and RPBE (330 eV, lengths × 1.0114). Neighbours are an element's atoms up to 1.25 times as far as its nearest. A segregation energy is a form's energy less that of the guest's lowest form in the perfect crystal, so a negative one means that the boundary binds it. Whether the guest would dissolve or precipitate isn't tested.", "known_errors": "In our tests on 6 cases in conducting compounds, twice the area moved the lowest segregation energy by 0.03 eV on average (3% of the mean size, and at most 0.05 eV), and the change in the work of separation by 0.02 eV on average (2% of the mean size, and at most 0.03 eV). Harder searches on other potentials found a form over 0.05 eV lower, in the bulk or at the boundary, in 1 of 20 random cases, and on the faces in 1 of 20. The wider cells were of NiAl, RuAl and TiN, the searches were in those, ZrN and TaN, and neither had a silicide or an antisite.", "lab_check": "Too few measurements could be compared to pass or fail our segregation energies in conducting compounds. Against the only one, a loosely measured free energy in NiAl, r²SCAN bound the guest too strongly, by 438% of the measured size.", "clean_boundary": {"method": "r²SCAN", "crystal": "C54", "disorientation_deg": 68.98, "energy_J_m2": 1.369, "excess_volume_A": 0.21, "work_of_separation_J_m2": 2.84, "roomiest_hole_radius_A": 2.13, "roomiest_hole_radius_in_the_bulk_A": 1.74, "repeat_in_coincidence_cells": 1, "found_by": "A search of 7,218 trials on interatomic potentials, ranked by the learned PET-MAD, varied the grains' slide, the boundary's number of atoms and its repeat, at the crystal's composition. r²SCAN relaxed the lowest candidates, and this is the lowest of those that ended soundly, or the simplest that ties with it. Another form lies within 3% of its energy."}, "in_the_perfect_crystal": [{"form": "in place of Si", "r²SCAN": {"site_without_the_guest": {"neighbours": "5 Si at a mean 2.66 Å and 5 Ti at a mean 2.67 Å", "Voronoi_volume_A3": 13.9}, "guest_to_neighbours_A": {"Si": [2.34, 2.34, 2.54, 2.75, 2.75], "Ti": [2.48, 2.48, 2.72, 2.72, 2.75]}, "guest_Voronoi_volume_A3": 12.8, "largest_move_of_the_host_A": 0.17, "guest_Bader_charge_e": -0.91}}], "at_the_boundary": [{"form": "off its site, 1.1 Å from the plane, with one Si site left empty 1.8 Å away", "such_places_per_nm2": 2.79, "r²SCAN": {"site_without_the_guest": {"neighbours": "5 Si at a mean 2.54 Å and 4 Ti at a mean 2.68 Å", "Voronoi_volume_A3": 13.6}, "guest_off_that_site_A": 1.76, "guest_to_neighbours_A": {"Si": [2.04, 2.05, 2.11], "Ti": [2.46, 2.48, 2.51, 2.59, 2.77]}, "guest_Voronoi_volume_A3": 11.4, "largest_move_of_the_host_A": 0.4, "guest_Bader_charge_e": -1.91, "segregation_energy_eV": -1.74}}, {"form": "off its site, 1.2 Å from the plane, with one Si site left empty 2.7 Å away", "such_places_per_nm2": 2.79, "r²SCAN": {"site_without_the_guest": {"neighbours": "5 Si at a mean 2.52 Å and 4 Ti at a mean 2.71 Å", "Voronoi_volume_A3": 13.6}, "guest_off_that_site_A": 2.68, "guest_to_neighbours_A": {"Si": [1.99, 2.01, 2.06], "Ti": [2.41, 2.44, 2.47, 2.5, 2.81]}, "guest_Voronoi_volume_A3": 10.3, "largest_move_of_the_host_A": 1.19, "guest_Bader_charge_e": -2.2, "segregation_energy_eV": -1.7}}, {"form": "off its site, 0.6 Å from the plane, with one Si site left empty 1.7 Å away", "such_places_per_nm2": 2.79, "r²SCAN": {"site_without_the_guest": {"neighbours": "4 Ti at a mean 2.56 Å and 6 Si at a mean 2.77 Å", "Voronoi_volume_A3": 14.4}, "guest_off_that_site_A": 1.72, "guest_to_neighbours_A": {"Si": [2.06, 2.08, 2.11, 2.24], "Ti": [2.37, 2.54, 2.75, 2.83]}, "guest_Voronoi_volume_A3": 11.9, "largest_move_of_the_host_A": 0.29, "guest_Bader_charge_e": -1.85, "segregation_energy_eV": -1.33}}, {"form": "in place of Si, 0.8 Å from the plane (the tightest site)", "such_places_per_nm2": 2.79, "r²SCAN": {"site_without_the_guest": {"neighbours": "5 Si at a mean 2.67 Å and 5 Ti at a mean 2.57 Å", "Voronoi_volume_A3": 13.5}, "guest_to_neighbours_A": {"Si": [2.05, 2.14, 2.26], "Ti": [2.39, 2.4, 2.46, 2.62, 2.65]}, "guest_Voronoi_volume_A3": 11.0, "largest_move_of_the_host_A": 0.97, "guest_Bader_charge_e": -1.64, "segregation_energy_eV": -1.28}}, {"form": "off its site, 0.8 Å from the plane, with one Si site (the roomiest) left empty 2.1 Å away", "such_places_per_nm2": 2.79, "r²SCAN": {"site_without_the_guest": {"neighbours": "7 Si at a mean 2.86 Å and 5 Ti at a mean 2.83 Å", "Voronoi_volume_A3": 15.9}, "guest_off_that_site_A": 2.12, "guest_to_neighbours_A": {"Si": [2.0, 2.02, 2.04, 2.17], "Ti": [2.47, 2.6, 2.6]}, "guest_Voronoi_volume_A3": 11.6, "largest_move_of_the_host_A": 1.15, "guest_Bader_charge_e": -2.08, "segregation_energy_eV": -0.83}}, {"form": "in place of Si, 1.7 Å from the plane", "such_places_per_nm2": 2.79, "r²SCAN": {"site_without_the_guest": {"neighbours": "5 Ti at a mean 2.66 Å and 6 Si at a mean 2.82 Å", "Voronoi_volume_A3": 14.6}, "guest_off_that_site_A": 0.97, "guest_to_neighbours_A": {"Si": [2.05, 2.07, 2.3], "Ti": [2.31, 2.39, 2.48, 2.5]}, "guest_Voronoi_volume_A3": 11.0, "largest_move_of_the_host_A": 1.25, "guest_Bader_charge_e": -1.61, "segregation_energy_eV": -0.6}}], "lowest_form": {"segregation_energy_eV": {"r²SCAN": -1.74, "PBEsol": -1.66, "RPBE": -1.58}, "agreement": "The methods agree on the sign. In r²SCAN, PBEsol and RPBE the boundary binds the guest. They span 0.16 eV, or 9% of the largest."}, "cohesion": {"method": "The cell is parted at a weak cut, though not the weakest, by 13 Å of vacuum, with a dipole correction, and relaxed. The change in the work of separation is the guest's energy on the faces less that in its lowest form at the boundary (Rice and Wang's measure), so a positive one strengthens it and a negative one embrittles it. This is ideal brittle parting, with no plasticity, and it matters only as far as the guest gathers there. r²SCAN relaxed 5 of the potential's forms on the faces.", "lab_check": "Too few measurements could be compared to pass or fail our changes to cohesion in conducting compounds. r²SCAN had the right sign for 0 of 2 guests that mechanical tests find to strengthen NiAl's boundaries, or for 2 of 2 with the guest left where the cut finds it. No other compound was checked.", "doubts": ["Some of these results are doubtful; see the notes after them."], "with_the_guest_in_its_lowest_form_on_or_just_under_either_face": {"form": "in place of Si, 1.4 Å beneath the outermost plane of a face that ends in Si, though open to the vacuum", "r²SCAN": {"site_without_the_guest": {"neighbours": "3 Si at a mean 2.60 Å and 3 Ti at a mean 2.61 Å"}, "guest_off_that_site_A": 1.27, "guest_to_neighbours_A": {"Si": [2.0, 2.01, 2.03], "Ti": [2.43, 2.53, 2.55, 2.72]}, "largest_move_of_the_host_A": 0.34, "guest_Bader_charge_e": -2.16, "change_in_work_function_eV": -0.25}}, "with_the_guest_left_where_that_cut_finds_it": "That cut misses the guest, which stays 1.3 Å under a face.", "notes_on_the_results": {"doubts": ["So its faces are metastable, and the value of a guest that disturbs them is unsure by up to about 0.5 eV."]}}, "structure": {"about": "The lowest form at the boundary, relaxed in r²SCAN, in Å, from the guest outwards. The boundary is normal to z.", "cell": [[9.515, 0.0, 0.0], [3.6, 7.522, 0.0], [0.0, 0.0, 28.52]], "atoms": "B 0.00 0.00 0.00; Si 1.20 0.20 -1.64; Si -1.31 1.34 -0.83; Si 0.00 -1.64 1.33; Ti 2.34 -0.49 0.60; Ti 0.05 0.69 2.38; Ti -2.39 -0.49 0.59; Ti 1.05 2.37 -0.05; Ti -1.20 -0.95 -2.31; Si -2.33 1.67 1.90; Si 2.50 1.66 1.90; Si 2.27 -2.67 -1.01; Si -2.34 -2.75 -0.89; Si 1.19 2.51 -2.59; Si -1.30 3.52 0.60; Si -1.25 1.39 -3.34; Si 3.59 1.27 -0.75; Si 1.14 -2.09 -3.16; Si -2.31 -0.53 3.20; Si -3.65 0.29 -1.58; Si 2.45 -0.53 3.20; Si 2.27 -2.79 1.91; Si -2.37 -2.78 1.95; Si -0.02 -1.55 3.90; Ti -1.20 3.67 -1.82; Ti 1.15 0.27 -4.16; Ti 3.50 -0.92 -2.41; Si 1.27 2.43 3.83; Ti -1.02 3.57 3.05; Si -1.14 1.26 4.58; Si 3.39 3.52 0.56; Si -4.61 -1.64 -0.53; Si 3.50 1.43 -3.35; Si -1.21 -0.88 -4.91; Si -3.55 -2.09 -3.18; Si -1.29 -3.19 -3.95; Ti 3.55 3.62 -1.86; Ti 4.82 0.71 2.45; Si -4.89 -1.69 1.73; Ti -3.61 0.28 -4.14; Ti 1.25 0.16 5.37; Ti -0.03 3.17 -4.74; Si -3.48 2.44 3.86; Ti -2.33 -2.73 4.70; Ti 2.39 -2.72 4.71; Si 3.62 1.26 4.60; Ti 3.75 3.56 3.03; Si 1.10 -1.98 -5.70; Si 3.55 -0.87 -4.96; Si -1.09 -1.01 6.16; Si 2.37 2.03 -5.53; Si -2.39 2.03 -5.52; Ti 5.83 2.52 -0.07; Si -0.08 0.92 -6.29; Ti -3.50 0.17 5.38; Si -4.75 -1.60 4.10; Si -1.10 3.60 5.57; Si 1.22 2.51 6.34; Si 5.95 2.55 -2.63; Si -3.66 -1.99 -5.70; Si 3.61 -1.00 6.21; Si 1.19 -2.10 6.91; Ti -1.26 -3.13 -6.50; Ti -1.14 1.36 7.12; Ti 4.72 3.18 -4.75; Ti 2.33 -0.24 -7.09; Ti -2.42 -0.24 -7.08; Si 3.66 3.62 5.56; Si -3.54 2.52 6.35; Si -6.05 -3.17 -3.95; Si 4.69 0.92 -6.30; Si 0.00 3.24 -7.29; Si -0.02 -1.39 -7.87; Si 1.25 0.21 7.92; Si -3.55 -2.10 6.91; Ti 3.61 1.38 7.13; Ti -1.16 -3.25 7.71; Si 2.33 2.13 -8.02; Si -2.43 2.13 -8.02; Si -3.50 0.21 7.92; Si -1.20 -0.89 8.68; Ti -0.06 0.97 -8.84; Si 0.09 3.12 8.50; Si 2.29 -2.48 -8.66; Si 4.75 3.24 -7.30; Si -4.78 -1.38 -7.87; Si -2.47 -2.48 -8.66; Ti -6.02 -3.13 -6.50; Si 3.56 -0.89 8.70; Ti 1.21 -2.04 9.47; Si -2.37 2.01 9.26; Si 2.39 2.01 9.26; Si 2.34 -0.13 -9.64; Si -2.42 -0.12 -9.64; Ti 4.69 0.97 -8.84; Ti 0.03 0.87 10.08; Ti -0.05 -3.67 -9.49; Ti -5.91 -3.25 7.72; Si 4.84 3.13 8.51; Ti -3.55 -2.05 9.46; Si -0.06 -1.30 -10.39; Si 1.20 2.72 -10.14; Si -1.14 -3.20 10.26; Si -2.32 -0.30 10.89; Si 2.43 -0.30 10.89; Ti 4.79 0.87 10.08; Si -1.24 1.67 -11.02; Ti -4.81 -3.67 -9.48; Si 0.00 3.24 11.03; Si -4.82 -1.30 -10.39; Ti 2.27 -2.44 -11.20; Si -0.02 -1.40 11.61; Si 3.52 1.67 -11.02; Ti -2.49 -2.44 -11.20; Ti 1.16 0.41 -11.84; Si 5.96 2.72 -10.14; Ti -2.34 2.05 11.80; Ti 2.42 2.05 11.80; Si -5.90 -3.20 10.26; Ti -3.60 0.41 -11.84; Si -1.25 -0.49 -12.37; Si 4.76 3.24 11.03; Si -4.78 -1.40 11.61; Si 0.04 0.86 12.66; Si -0.01 -3.60 -12.18; Si 3.51 -0.49 -12.37; Ti -2.37 -2.50 12.41; Ti 2.38 -2.50 12.42; Si 1.27 2.83 -12.54; Si 4.79 0.86 12.66; Si -4.77 -3.60 -12.18; Si -0.02 -3.66 13.20; Si 2.27 -0.09 13.57; Si -2.49 -0.09 13.57; Ti -1.18 1.72 -13.66; Si 1.06 2.79 13.72; Si 2.36 -2.29 -13.66; Si -2.39 -2.29 -13.66; Si 6.02 2.83 -12.54; Ti 0.02 -1.34 14.16; Ti 3.57 1.72 -13.66; Si -4.78 -3.67 13.20; Ti -4.74 -1.34 14.16; Si 5.82 2.79 13.72"}, "run_times": ["relaxations with the learned potential PET-MAD, which propose the guest's sites, 3 runs (96 to 144 atoms): 76 to 362 s each on 16 vCPUs (AMD EPYC).", "r²SCAN relaxation, 27 runs (96 to 144 atoms): 70 to 880 s each on 8 vCPUs (AMD EPYC, Intel Xeon).", "r²SCAN single point, with a search for lower electronic states, in the DFT code, 2 runs (96 atoms): 284 to 372 s each on 8 vCPUs (AMD EPYC).", "PBEsol stresses of the perfect crystal, for its lattice, in the DFT code (6 atoms): 76 s on 16 vCPUs (AMD EPYC).", "PBEsol single point, with a search for lower electronic states, in the DFT code, 2 runs (96 atoms): 139 to 220 s each on 8 vCPUs (AMD EPYC).", "RPBE stresses of the perfect crystal, for its lattice, in the DFT code (6 atoms): 59 s on 16 vCPUs (AMD EPYC).", "RPBE single point, with a search for lower electronic states, in the DFT code, 2 runs (96 atoms): 164 to 165 s each on 8 vCPUs (AMD EPYC, Intel Xeon).", "r²SCAN single point, with a search for lower electronic states, in the DFT code, 3 runs (144 atoms): 31 to 54 s each on one H200.", "r²SCAN single point, with a search for lower electronic states, in the DFT code, 6 runs (144 atoms): 277 to 814 s each on 16 vCPUs (AMD EPYC, Intel Xeon).", "PBEsol single point, with a search for lower electronic states, in the DFT code, 4 runs (144 atoms): 17 to 21 s each on one H200.", "RPBE single point, with a search for lower electronic states, in the DFT code, 5 runs (144 atoms): 17 to 22 s each on one H200.", "r²SCAN single point, with a search for lower electronic states, in the DFT code (144 atoms): 60 s on one H100.", "PBEsol single point, with a search for lower electronic states, in the DFT code (144 atoms): 24 s on one H100."]}